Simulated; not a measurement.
{"film": "amorphous In–Ga–Zn oxide (In:Ga:Zn = 4:1:1)", "defect": "one added H", "method": "Plane-wave PAW DFT in VASP 6.6.1, with the potentials In_d, Ga_d_GW, Zn, O and H, at 450 eV, in a periodic amorphous cell of about 72 metal atoms, made self-consistent at the one k-point (¼, ¼, ¼). Each run begins with a rough one in PBEsol, which in a charged cell gives a BRMIX warning, as it starts from neutral atoms. Every run is a single point at a structure that r²SCAN relaxed in our DFT code, in a cell that a learned potential had quenched. A defect's structure is a minimum from a search about one site. It needn't be the lowest there, nor its charge the stable one. The cell has one defect for about 100 O, and a uniform background cancels any charge. Its O are matched to the perfect film's by the least movement, which also names any vacant site, and a distance from the defect is from the nearest of that site and its H. r²SCAN and LAK are meta-GGAs, and HSE06 is a screened hybrid. A hyperfine coupling, as ESR or ENDOR sees it, is between the cell's one unpaired electron and a nucleus, with the atoms at rest, scalar relativity and no spin–orbit coupling. It has an isotropic (Fermi contact) part and a dipolar one, and its principal values include both. The core's polarisation is included for O, and left out for the metals. The nuclear g-factors are 5.586 for ¹H, −0.758 for ¹⁷O, 1.231 for ¹¹⁵In, 1.344 for ⁶⁹Ga and 0.350 for ⁶⁷Zn, from PySCF's table. An atom's spin is that within its own sphere, so the atoms' spins add up to less than one, and H's small sphere holds only about 37% of a neutral H atom's. The spread is the share of the atoms over which the spin lies, by the participation ratio of their spins' sizes. The pattern's standard deviation is that in field of all the ESR lines together, resolved splittings included, from the couplings of all the cell's In, Ga and H, taken as those isotopes, over all directions, at a g of 2 and in a much greater field. It isn't one line's width, and where one nucleus gives most of it, ESR may see separate lines. In, Ga and Zn count as bonded to O within 2.65, 2.35 and 2.5 Å, and to H within 2.45, 2.2 and 2.25, and H to O within 1.3.", "film's_making": "The film is modelled by 7 cubic, periodic and stoichiometric cells of 174 atoms, with no surface and no hydrogen of their own. A learned potential cooled each from a melt, at 10 K/ps from 1,900 to 700 K, at no pressure. 1 more of this film's cells was dropped for beginning to crystallise. r²SCAN relaxed the cells to zero pressure, though a cube keeps a shear stress of about 1 GPa, and aged them: it put a vacancy (neutral, and +2) or a proton at each O, or a hydride beside each metal atom, relaxed, undid that and relaxed again, and kept any form that was over 0.04 eV lower with no O–O or metal–metal bond. A wider search can still find lower ones. A sputtered or ALD film isn't made so, and its structure may differ.", "known_errors": "Such a form is almost never the stable one, and many sites have none. Of about 2,100, 99% lay over the mean of the two neighbouring charges in HSE06, and a neutral H atom by 1.7 to 3.2 eV. In eight small radicals in r²SCAN, each element's largest principal values were on average within 3% of those of PySCF with all electrons. In another, whose spin lies in a p orbital of O, r²SCAN's isotropic part there was 50% too large, and HSE06's 4%. At a Zn with spin in its d shell, the core's term that is left out can exceed the isotropic coupling. In six defects' cells in r²SCAN, four k-points moved the largest isotropic coupling by at most 3%, though in three the gap closed, so a larger cell, which wasn't tried, might not hold the electron so. LAK's and HSE06's values are at r²SCAN's structure, and would differ at their own. No second code has repeated a film.", "lab_check": "Against the largest principal values at ten nuclei, of interstitial Zn in ZnSe, H in CaF₂, muonium in MgO and the radicals ZnH, GaO and InO, HSE06's median miss was 5%, with eight within 30%, which passes our bars of 15% and three quarters. r²SCAN's was 5%, and LAK's 6%. But the only Ga and In among them, in GaO and InO, were 46 and 68% too small in HSE06, 30 and 44% in r²SCAN, and 10 and 12% in LAK. We found no measured coupling of a vacancy, or in a film.", "series": "Hyperfine couplings: added H atoms in amorphous In–Ga–Zn oxide (In:Ga:Zn = 4:1:1)", "cell": {"name": "cell 1, site 140", "atoms_with_no_defect": "In48 Ga12 Zn12 O102", "side_Å": 13.16, "film's_density_g/cm³": 6.37}, "charge": "0", "hydrogen_is": "H on metal", "about_this_form": ["This form is a minimum in r²SCAN, but not in HSE06. Relaxing it in HSE06 in our DFT code led to another structure, with a move of 2.1 Å and a formation energy about 2.9 eV lower, whose highest electron lies in the conduction band. All values here, HSE06's included, are at r²SCAN's structure."], "electrons": "one fewer than O²⁻, OH⁻, H⁻ and H₂ need, as with a neutral H atom or a hole on O", "spin's_spread": {"r²SCAN": 0.029, "LAK": 0.03, "HSE06": 0.025}, "atom_with_the_most_spin_in_its_sphere": {"r²SCAN": "H 174", "LAK": "H 174", "HSE06": "H 174"}, "nuclei,_which_are_any_H_and_the_atoms_with_the_most_spin_or_contact_density": [{"nucleus": "¹H of atom 174", "neighbours_(and_how_many_O_each_metal_has)": "Zn at 1.99 Å (4 O), In at 2.21 Å (4 O); nearest O at 2.35 and 2.38 Å", "spin_in_s,_p_and_d": {"r²SCAN": "0.276 0.001 0.000", "LAK": "0.276 0.001 0.000", "HSE06": "0.295 0.001 0.000"}, "isotropic_coupling_MHz": {"r²SCAN": 1063, "LAK": 1055, "HSE06": 1116}, "principal_values_MHz": {"r²SCAN": [1061, 1062, 1066], "LAK": [1052, 1054, 1058], "HSE06": [1113, 1115, 1120]}}, {"nucleus": "¹⁷O of atom 125", "neighbours_(and_how_many_O_each_metal_has)": "Zn at 1.94 Å (4 O), Zn at 1.95 Å (4 O), In at 2.10 Å (5 O), In at 2.38 Å (6 O)", "from_the_defect_Å": 2.38, "in_the_perfect_film": "Zn at 1.93 Å (4 O), Zn at 1.94 Å (4 O), In at 2.08 Å (5 O), In at 2.37 Å (6 O)", "moved_from_there_Å": 0.07, "spin_in_s,_p_and_d": {"r²SCAN": "0.002 0.095 0.000", "LAK": "0.003 0.105 0.000", "HSE06": "0.003 0.093 0.000"}, "isotropic_coupling_MHz": {"r²SCAN": -17.9, "HSE06": -15.4}, "principal_values_MHz": {"r²SCAN": [0.6, 0.6, -54.8], "LAK": [-3.9, -4.0, -61.2], "HSE06": [2.7, 2.8, -51.6]}}, {"nucleus": "¹⁷O of atom 131", "neighbours_(and_how_many_O_each_metal_has)": "Zn at 1.91 Å (4 O), In at 2.17 Å (6 O), In at 2.21 Å (6 O), In at 2.23 Å (6 O)", "from_the_defect_Å": 2.35, "in_the_perfect_film": "Zn at 1.91 Å (4 O), In at 2.18 Å (6 O), In at 2.21 Å (6 O), In at 2.22 Å (6 O)", "moved_from_there_Å": 0.03, "spin_in_s,_p_and_d": {"r²SCAN": "0.003 0.066 0.000", "LAK": "0.004 0.071 0.000", "HSE06": "0.004 0.063 0.000"}, "isotropic_coupling_MHz": {"r²SCAN": -27.6, "LAK": -31.0, "HSE06": -27.1}, "principal_values_MHz": {"r²SCAN": [-14.7, -14.9, -53.1], "LAK": [-17.9, -18.2, -56.7], "HSE06": [-14.8, -15.0, -51.7]}}, {"nucleus": "⁶⁷Zn of atom 71", "neighbours": "O at 1.91, 1.94, 2.05 and 2.08 Å; H at 1.99 Å; nearest metal In at 2.99 Å", "from_the_defect_Å": 1.99, "in_the_perfect_film": "O at 1.91, 1.94, 2.04 and 2.06 Å; nearest metal In at 2.97 Å", "moved_from_there_Å": 0.13, "spin_in_s,_p_and_d": {"r²SCAN": "-0.010 -0.006 0.036", "LAK": "-0.011 -0.008 0.039", "HSE06": "-0.010 -0.005 0.028"}, "isotropic_coupling_MHz": {"r²SCAN": -45.2, "LAK": -43.9, "HSE06": -43.2}, "principal_values_MHz": {"r²SCAN": [-39.9, -42.8, -52.8], "LAK": [-38.5, -41.1, -52.1], "HSE06": [-38.2, -41.9, -49.5]}}, {"nucleus": "¹¹⁵In of atom 28", "neighbours": "O at 2.05, 2.10, 2.12, 2.14 and 2.18 Å; nearest metal Zn at 2.99 Å", "from_the_defect_Å": 2.8, "in_the_perfect_film": "O at 2.06, 2.08, 2.13, 2.16 and 2.19 Å; nearest metal Zn at 3.01 Å", "moved_from_there_Å": 0.06, "spin_in_s,_p_and_d": {"r²SCAN": "-0.002 -0.003 -0.001", "LAK": "-0.002 -0.003 -0.001", "HSE06": "-0.002 -0.003 -0.001"}, "isotropic_coupling_MHz": {"r²SCAN": -54.9, "LAK": -58.8, "HSE06": -56.0}, "principal_values_MHz": {"r²SCAN": [-53.1, -55.6, -56.2], "LAK": [-56.5, -59.3, -60.6], "HSE06": [-54.0, -56.5, -57.5]}}, {"nucleus": "¹¹⁵In of atom 15", "neighbours": "O at 2.15, 2.18, 2.19, 2.23, 2.23 and 2.32 Å; nearest metal Zn at 3.15 Å", "from_the_defect_Å": 3.06, "in_the_perfect_film": "O at 2.15, 2.18, 2.20, 2.22, 2.23 and 2.31 Å; nearest metal Zn at 3.14 Å", "moved_from_there_Å": 0.01, "spin_in_s,_p_and_d": {"r²SCAN": "-0.001 -0.001 0.000", "LAK": "-0.001 -0.002 0.000", "HSE06": "-0.001 -0.001 0.000"}, "isotropic_coupling_MHz": {"r²SCAN": -29.0, "LAK": -28.3, "HSE06": -31.7}, "principal_values_MHz": {"r²SCAN": [-28.1, -29.2, -29.7], "LAK": [-27.1, -28.5, -29.2], "HSE06": [-30.8, -31.7, -32.4]}}, {"nucleus": "¹¹⁵In of atom 9", "neighbours": "O at 2.04, 2.08, 2.09 and 2.09 Å; H at 2.21 Å; nearest metal Zn at 3.12 Å", "from_the_defect_Å": 2.21, "in_the_perfect_film": "O at 2.03, 2.05, 2.08 and 2.08 Å; nearest metal Zn at 3.25 Å", "moved_from_there_Å": 0.13, "spin_in_s,_p_and_d": {"r²SCAN": "-0.011 -0.003 0.014", "LAK": "-0.010 -0.004 0.013", "HSE06": "-0.011 -0.002 0.014"}, "isotropic_coupling_MHz": {"r²SCAN": -307, "LAK": -281, "HSE06": -300}, "principal_values_MHz": {"r²SCAN": [-286, -315, -320], "LAK": [-259, -289, -294], "HSE06": [-276, -309, -315]}}], "ESR_pattern's_standard_deviation_mT": {"whole": {"r²SCAN": 37.6, "LAK": 35.4, "HSE06": 37.5}, "without_the_nucleus_that_adds_most": {"r²SCAN": 20.5, "LAK": 20.5, "HSE06": 21.3}}, "run_times": ["r²SCAN single point with spin, and hyperfine couplings, in VASP (175 atoms): 1,924 s on 16 vCPUs (Intel Xeon).", "LAK single point with spin, and hyperfine couplings, in VASP (175 atoms): 1,853 s on 16 vCPUs (Intel Xeon).", "HSE06 single point with spin, and hyperfine couplings, in VASP (175 atoms): 4,764 s on 32 vCPUs (AMD EPYC)."]}